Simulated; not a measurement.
{"formula": "CaMg(AsO4)F", "space_group": "C2/c", "property": "surface energy and band edges", "of": {"face": "(1 1 0)", "termination": "O, with CaAsO at 1.47 Å beneath it as cut"}, "method": {"name": "r²SCAN on a slab, with HSE06 for the band edges that are marked so", "program": "dft", "known_error": "In our tests on ten faces, ionisation energies were on average 0.4 eV off in HSE06 and 0.8 in r²SCAN, and up to 1.1 and 1.7 too low (MgO), and seven faces' affinities 0.3 and 0.4 eV off on average, and up to 0.9 and 1.2; the surface energy is untested."}, "notes": ["The band edges are the crystal's own, and leave out the face's states in the gap.", "The cut isn't flat, but goes round some atoms.", "The cut breaks 15.6 Ca–O (2.42 to 2.45 Å) and 5.2 Mg–O (2.07 Å) bonds per nm², for the two new faces together.", "The slab is bare and stoichiometric. A learned potential (PET-OMat) chose its cut and starting positions, from which r²SCAN relaxed it, with its middle held. A reconstruction may have been missed.", "The remaining notes are on the crystal's structure and ground state.", "The gap in r²SCAN is typically 20 to 30% too narrow, by our tests."], "caution": "Some of these results are doubtful; see the notes after them.", "structure": {"cell": {"a": 6.698, "b": 8.944, "c": 7.066, "beta": 113.42}, "sites": [["Ca", "4e", 0, 0.3322, 0.25], ["Mg", "4a", 0, 0, 0], ["As", "4e", 0, 0.6787, 0.25], ["O", "8f", 0.1133, 0.2151, 0.6203], ["O", "8f", 0.179, 0.438, 0.9231], ["F", "4e", 0, 0.0818, 0.25]], "relaxed_in": "r²SCAN", "starting_structure": "a measured one from the Crystallography Open Database", "slab": {"atoms": 64, "thickness_A": 20.3, "surface_cell": {"a": 5.59, "b": 7.07, "gamma": 103.8}}}, "values": {"surface_energy_J_per_m2": 1.08, "ionisation_energy_eV": 7.8, "electron_affinity_eV": 2.69, "ionisation_energy_hse06_eV": 8.65, "electron_affinity_hse06_eV": 2.33, "gap_at_face_eV": 4.06, "filled_surface_states_above_valence_top_eV": 1.05, "tensile_surface_stress_averaged_over_directions_N_per_m": 1.9, "outer_atoms_move_out_from_slab_middle_A": {"O": -0.58}}, "ground_state": {"method": "r²SCAN", "program": "dft", "energy_above_hull_meV_per_atom": 0, "magnetic_order": "none"}, "notes_on_the_results": {"notes": ["Relaxing moves O atoms by up to 1.0 Å, so the values are of a face that has rearranged, and may no longer end as it was cut.", "The surface stress isn't converged with thickness: a thinner slab gives 1.6 N/m."]}, "run_times": {"this_property": ["The learned potential PET-OMat, first guess at the structure, which DFT may not use (16 atoms): 9 s on 4 vCPUs (Intel Xeon).", "The learned potential PET-OMat, screening and relaxations of candidate slabs, 3 runs (at most 128 atoms): from 4.1 min (1 face) to 11 min (14 faces) on 16 vCPUs, summing to 19 min.", "r²SCAN relaxation in a fixed cell, 6 runs (cell with vacuum): from 33 s (48 atoms, 9 k-points, 6 steps) to 77 s (80 atoms, 9 k-points, 6 steps) on 16 vCPUs (AMD EPYC), summing to 4.4 min.", "r²SCAN single point, 10 runs (cell with vacuum): from 14 s (48 atoms, 6 k-points) to 50 s (80 atoms, 12 k-points) on 16 vCPUs (AMD EPYC), summing to 4.6 min.", "r²SCAN single point, 3 runs (16 atoms): from 12 s to 14 s (both of those: 60 k-points) on 4 vCPUs (AMD EPYC), summing to 40 s.", "r²SCAN single point with band energies, 3 runs (cell with vacuum): from 58 s (64 atoms, 12 k-points, bands at 29 k-points) to 2.7 min (80 atoms, 12 k-points, bands at 29 k-points) on 16 vCPUs (AMD EPYC), summing to 5.6 min.", "r²SCAN single point with band energies, 2 runs (16 atoms, bands at 1 k-point): 8 s (30 k-points) and 10 s (45 k-points) on 4 vCPUs (AMD EPYC).", "HSE06 single point (16 atoms, 30 k-points): 14 s on 16 vCPUs (AMD EPYC).", "HSE06 single point, 3 runs (cell with vacuum): from 12 min (48 atoms, 6 k-points) to 90 min (64 atoms, 4 k-points) on 16 vCPUs (AMD EPYC), summing to 2.0 h.", "Together these used 40 vCPU-hours.", "These runs were for 3 cuts of its faces together."]}}